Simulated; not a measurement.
{"formula": "C14H9MnO7", "space_group": "P-1", "property": "electric field gradients and quadrupole couplings", "method": {"name": "r²SCAN+rVV10", "program": "dft", "known_error": "In our tests on 74 crystals, 83 quadrupole couplings of various elements lay typically 10% from the measured ones, and within 25% four times in five, though small ones can be far off."}, "notes": ["The gradients are for atoms at rest. Vzz is the tensor's principal value of largest size. A coupling is the size of eQVzz/h, for the isotope's tabulated quadrupole moment Q (Stone, IAEA, INDC(NDS)-0833, 2021). A site's number counts its element's sites in the structure's order.", "Our tests had no ²H. Where water or a CH₃, NH₃ or NH₄ group turns, a measured coupling is an average, and can be far smaller.", "The remaining notes are on the crystal's structure and ground state.", "In a crystal of molecules, the gap in r²SCAN+rVV10 was typically 35 to 45% narrower than by G₀W₀ in our tests."], "caution": "Some of these results are doubtful; see the notes after them.", "structure": {"cell": {"a": 8.983, "b": 9.538, "c": 9.725, "alpha": 68.73, "beta": 65.16, "gamma": 69.6}, "sites": [["Mn", "2i", 0.1546, 0.3089, 0.2476], ["H", "2i", 0.1216, 0.8921, 0.107], ["H", "2i", 0.1684, 0.692, 0.2099], ["H", "2i", 0.1875, 0.1217, 0.7284], ["H", "2i", 0.3155, 0.771, 0.0288], ["H", "2i", 0.2984, 0.878, 0.6414], ["H", "2i", 0.3572, 0.1932, 0.8263], ["H", "2i", 0.4109, 0.5038, 0.4248], ["H", "2i", 0.389, 0.6189, 0.6518], ["H", "2i", 0.4753, 0.3119, 0.5345], ["C", "2i", 0.0292, 0.5304, 0.7334], ["C", "2i", 0.0708, 0.2292, 0.1634], ["C", "2i", 0.0817, 0.1778, 0.4414], ["C", "2i", 0.2192, 0.7934, 0.1385], ["C", "2i", 0.2829, 0.3973, 0.052], ["C", "2i", 0.2956, 0.8317, 0.2264], ["C", "2i", 0.3084, 0.0468, 0.7336], ["C", "2i", 0.3749, 0.1458, 0.2469], ["C", "2i", 0.3696, 0.9106, 0.6866], ["C", "2i", 0.3987, 0.3265, 0.3516], ["C", "2i", 0.4037, 0.0876, 0.7882], ["C", "2i", 0.4405, 0.0071, 0.2047], ["C", "2i", 0.4746, 0.1839, 0.3026], ["C", "2i", 0.4782, 0.3861, 0.4179], ["O", "2i", 0.0125, 0.1847, 0.1065], ["O", "2i", 0.0527, 0.0877, 0.5589], ["O", "2i", 0.1452, 0.4282, 0.7249], ["O", "2i", 0.2568, 0.4, 0.3397], ["O", "2i", 0.3075, 0.7598, 0.3534], ["O", "2i", 0.3727, 0.4431, 0.9301], ["O", "2i", 0.3522, 0.9637, 0.1438]], "relaxed_in": "r²SCAN+rVV10", "starting_structure": "a measured one from the Crystallography Open Database"}, "values": {"sites": {"Mn": {"Vzz_1e21_V_per_m2": 7.14, "asymmetry": 0.5, "Vzz_axis": "towards a neighbouring C", "isotope": "55Mn", "quadrupole_coupling_size_MHz": 57.0, "highest_NQR_line_MHz": 16.4}, "H1": {"Vzz_1e21_V_per_m2": 2.79, "asymmetry": 0.03, "isotope": "2H", "quadrupole_coupling_size_MHz": 0.193, "highest_NQR_line_MHz": 0.146}, "H2": {"Vzz_1e21_V_per_m2": 2.82, "asymmetry": 0.03, "isotope": "2H", "quadrupole_coupling_size_MHz": 0.195, "highest_NQR_line_MHz": 0.148}, "H3": {"Vzz_1e21_V_per_m2": 2.92, "asymmetry": 0.06, "isotope": "2H", "quadrupole_coupling_size_MHz": 0.202, "highest_NQR_line_MHz": 0.154}, "H4": {"Vzz_1e21_V_per_m2": 2.78, "asymmetry": 0.03, "isotope": "2H", "quadrupole_coupling_size_MHz": 0.192, "highest_NQR_line_MHz": 0.146}, "H5": {"Vzz_1e21_V_per_m2": 2.87, "asymmetry": 0.06, "isotope": "2H", "quadrupole_coupling_size_MHz": 0.198, "highest_NQR_line_MHz": 0.152}, "H6": {"Vzz_1e21_V_per_m2": 2.88, "asymmetry": 0.05, "isotope": "2H", "quadrupole_coupling_size_MHz": 0.199, "highest_NQR_line_MHz": 0.152}, "H7": {"Vzz_1e21_V_per_m2": 2.74, "asymmetry": 0.04, "isotope": "2H", "quadrupole_coupling_size_MHz": 0.189, "highest_NQR_line_MHz": 0.144}, "H8": {"Vzz_1e21_V_per_m2": 2.84, "asymmetry": 0.04, "isotope": "2H", "quadrupole_coupling_size_MHz": 0.196, "highest_NQR_line_MHz": 0.149}, "H9": {"Vzz_1e21_V_per_m2": 2.75, "asymmetry": 0.04, "isotope": "2H", "quadrupole_coupling_size_MHz": 0.19, "highest_NQR_line_MHz": 0.144}, "C1": {"Vzz_1e21_V_per_m2": -6.84, "asymmetry": 0.01}, "C2": {"Vzz_1e21_V_per_m2": -6.5, "asymmetry": 0.09}, "C3": {"Vzz_1e21_V_per_m2": -7.15, "asymmetry": 0.03}, "C4": {"Vzz_1e21_V_per_m2": 1.13, "asymmetry": 0.48}, "C5": {"Vzz_1e21_V_per_m2": -7.06, "asymmetry": 0.04}, "C6": {"Vzz_1e21_V_per_m2": -4.02, "asymmetry": 0.77}, "C7": {"Vzz_1e21_V_per_m2": 2.71, "asymmetry": 0.08}, "C8": {"Vzz_1e21_V_per_m2": 3.91, "asymmetry": 0.17}, "C9": {"Vzz_1e21_V_per_m2": 3.31, "asymmetry": 0.13}, "C10": {"Vzz_1e21_V_per_m2": 5.32, "asymmetry": 0.53}, "C11": {"Vzz_1e21_V_per_m2": 3.2, "asymmetry": 0.19}, "C12": {"Vzz_1e21_V_per_m2": -3.42, "asymmetry": 0.78}, "C13": {"Vzz_1e21_V_per_m2": 1.89, "asymmetry": 0.38}, "C14": {"Vzz_1e21_V_per_m2": 1.03, "asymmetry": 0.91}, "O1": {"Vzz_1e21_V_per_m2": 0.93, "asymmetry": 0.46, "isotope": "17O", "quadrupole_coupling_size_MHz": 0.578, "highest_NQR_line_MHz": 0.167}, "O2": {"Vzz_1e21_V_per_m2": 1.96, "asymmetry": 0.69, "isotope": "17O", "quadrupole_coupling_size_MHz": 1.21, "highest_NQR_line_MHz": 0.338}, "O3": {"Vzz_1e21_V_per_m2": -1.32, "asymmetry": 0.44, "isotope": "17O", "quadrupole_coupling_size_MHz": 0.816, "highest_NQR_line_MHz": 0.236}, "O4": {"Vzz_1e21_V_per_m2": -12.3, "asymmetry": 0.31, "isotope": "17O", "quadrupole_coupling_size_MHz": 7.64, "highest_NQR_line_MHz": 2.25}, "O5": {"Vzz_1e21_V_per_m2": -15.0, "asymmetry": 0.07, "isotope": "17O", "quadrupole_coupling_size_MHz": 9.3, "highest_NQR_line_MHz": 2.79}, "O6": {"Vzz_1e21_V_per_m2": 1.82, "asymmetry": 0.91, "isotope": "17O", "quadrupole_coupling_size_MHz": 1.13, "highest_NQR_line_MHz": 0.303}, "O7": {"Vzz_1e21_V_per_m2": 15.9, "asymmetry": 0.45, "isotope": "17O", "quadrupole_coupling_size_MHz": 9.85, "highest_NQR_line_MHz": 2.85}}}, "ground_state": {"method": "r²SCAN+rVV10", "program": "dft", "energy_above_hull_meV_per_atom": 307, "magnetic_order": "none"}, "notes_on_the_results": {"notes": ["By Löwdin's projections, Mn's d orbitals hold 5.93 electrons, and dxy + dx²−y² − (dxz + dyz)/2 − dz² is +0.10, with z along the axis of Vzz. These counts move charge from anions to cations, so they compare only between sites with like neighbours, and to about 0.03 electron. A positive imbalance makes Vzz more positive, but uneven p orbitals, which aren't counted, often outweigh it.", "Where the asymmetry is near 1, Vzz's sign and axis say little.", "The remaining notes are on the crystal's structure and ground state.", "Its volume ends 7% smaller than in the measured structure from which it began. The calculation leaves out thermal and zero-point expansion."]}, "run_times": {"this_property": ["r²SCAN+rVV10 single point with electric field gradients (62 atoms, 72 k-points): 56 s on 16 vCPUs (Intel Xeon).", "r²SCAN+rVV10 single point (62 atoms, 72 k-points): 66 s on 16 vCPUs (Intel Xeon).", "Together these used 33 vCPU-minutes."]}}